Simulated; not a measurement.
{"material": "Cu(111) on TiB(101) (FeB structure)", "family": "metal films on borides", "design": {"metal": "Cu(111)", "substrate": "TiB(101)"}, "interface": "Cu(111) on TiB(101) (FeB structure)", "metal_structure": "fcc", "model": "A clean film on a clean face, at 0 K. It is strained to a common cell with at least six of its atoms to a layer, and never to a smaller one or a multiple of that, even where the two lattices match, so it usually meets the face at many different sites. The work of adhesion is the work to part them, or twice the metal's surface energy if that is less. The contact angle follows from it by the Young–Dupré equation.", "method": "r²SCAN+rVV10 with PAW at 450 eV, in the DFT code. The learned potential PET-MAD searched for the face's reconstruction and the film's placing, and DFT relaxed the lowest that it found, with the ceramic's lower half held and the film's outer layers rigid. There is no dipole correction. Each material's crystal and surface energy, and an insulator's band edges, were calculated once beforehand, and aren't among this design's timed runs.", "check_against_measurements": {"summary": "The work of adhesion was compared with published wetting, mostly read at second hand (Samsonov 1973, Passerone 2006 and 2007, and others). Nearly all is of liquid drops, whose works were divided by 0.78, the median ratio of the liquids' measured tensions to the calculated surface energies. On 18 pairs, changes were 1.21 J/m² off, against 1.36 for predicting none. All 18 were calculated to wet fully, though 13 were measured at over 90°, perhaps on oxidised faces. Each value is then twice the metal's surface energy, whatever the substrate. With one disputed pair, Cu on TiB₂, the method is no better than predicting no change. The height is unchecked. Those pairs are all on TiB₂, ZrB₂ and HfB₂, so the other borides are unchecked, as are films of Sb, Bi and compounds.", "properties": {"work of adhesion": {"bar": "missed, with an error in a change of 1.21 J/m² where at most 0.45 was allowed, and 55% of signs right where 80% were needed", "least_change_taken_as_resolved": "1.3 J/m²"}}}, "known_limit": "The work to part is the strained film's, while the metal's surface energy is the unstrained one. The contact angle, the cap on the work of adhesion and any interface energy therefore mix the two, and may be biased where the strain changes the film's area by over 5%, as it does in this cell. The size of that bias wasn't calculated.", "work_of_adhesion_J_per_m2": 3.07, "work_to_part_J_per_m2": 3.07, "work_to_part_before_sides_relax_J_per_m2": 4.14, "work_to_part_by_PET_MAD_J_per_m2": 2.66, "given_back_as_sides_relax_J_per_m2": {"film": 0.76, "ceramic": 0.31}, "contact_angle_degrees": 49, "metal_surface_energy_J_per_m2": 1.85, "ceramic_surface_energy_mean_of_both_faces_J_per_m2": 3.3, "first_layer_above_highest_ceramic_atom_angstrom": 1.61, "first_layer_to_nearest_ceramic_atom": {"Cu–Ti": {"least_angstrom": 2.31, "mean_angstrom": 2.69, "film_atoms": 12, "film_atoms_near_the_least": 6, "near_means_within_angstrom": 0.35}, "Cu–B": {"least_angstrom": 2.06, "mean_angstrom": 2.39, "film_atoms": 12, "film_atoms_near_the_least": 10, "near_means_within_angstrom": 0.35}}, "in_the_top_angstrom_of_a_cell_of_the_bare_face": "1 Ti and 3 B", "area_angstrom2": 69.4, "film_principal_strains": [0.0471, 0.0065], "angle_as_laid_between_film_shortest_in_plane_bond_and_face_shortest_repeat_degrees": 29.0, "k_mesh": [4, 3, 1], "crystals": ["TiB is indexed in Pnma, with a = 6.091 Å, b = 3.044 Å, c = 4.550 Å, as DFT relaxed it. It started from the Crystallography Open Database's entry 9008946, which PET-MAD relaxed first."], "structure_relaxed_by_PET_MAD": {"cell_angstrom": [[-7.603, 0.0, 0.0], [0.0, -9.133, 0.0], [0.0, 0.0, 28.753]], "elements": ["Ti", "Ti", "Ti", "Ti", "Ti", "Ti", "Ti", "Ti", "Ti", "B", "B", "B", "B", "B", "B", "B", "B", "B", "B", "B", "B", "Ti", "Ti", "Ti", "Ti", "Ti", "Ti", "Ti", "Ti", "Ti", "Ti", "Ti", "Ti", "B", "B", "B", "B", "B", "B", "B", "B", "B", "B", "B", "B", "Ti", "Ti", "Ti", "Ti", "Ti", "Ti", "Ti", "Ti", "Ti", "Ti", "Ti", "Ti", "B", "B", "B", "B", "B", "B", "B", "B", "B", "B", "B", "B", "Ti", "Ti", "Ti", "Cu", "Cu", "Cu", "Cu", "Cu", "Cu", "Cu", "Cu", "Cu", "Cu", "Cu", "Cu", "Cu", "Cu", "Cu", "Cu", "Cu", "Cu", "Cu", "Cu", "Cu", "Cu", "Cu", "Cu", "Cu", "Cu", "Cu", "Cu", "Cu", "Cu", "Cu", "Cu", "Cu", "Cu", "Cu", "Cu", "Cu", "Cu", "Cu", "Cu", "Cu", "Cu", "Cu", "Cu", "Cu", "Cu", "Cu", "Cu"], "positions_angstrom": [[-2.769, -3.806, 5.5], [-2.769, -0.762, 5.5], [-2.769, -6.85, 5.5], [-0.435, -5.328, 5.898], [-0.435, -2.284, 5.898], [-0.435, -8.373, 5.898], [-4.921, -5.328, 6.732], [-4.921, -2.284, 6.732], [-4.921, -8.373, 6.732], [-6.701, -3.806, 7.024], [-6.701, -0.762, 7.024], [-6.701, -6.85, 7.024], [-2.59, -5.328, 7.208], [-2.59, -2.284, 7.208], [-2.59, -8.373, 7.208], [-3.426, -3.806, 7.711], [-3.426, -0.762, 7.711], [-3.426, -6.85, 7.711], [-6.94, -5.328, 7.935], [-6.94, -2.284, 7.935], [-6.94, -8.373, 7.935], [-1.108, -3.806, 8.189], [-1.108, -0.762, 8.189], [-1.108, -6.85, 8.189], [-5.55, -3.806, 9.075], [-5.55, -0.761, 9.075], [-5.55, -6.85, 9.075], [-3.172, -5.328, 9.488], [-3.172, -2.284, 9.488], [-3.172, -8.372, 9.488], [-0.033, -5.327, 10.375], [-0.033, -2.283, 10.375], [-0.033, -8.372, 10.375], [-1.804, -3.806, 10.649], [-1.806, -0.761, 10.643], [-1.805, -6.848, 10.649], [-5.299, -5.328, 10.837], [-5.301, -2.283, 10.843], [-5.301, -8.373, 10.844], [-6.139, -3.803, 11.336], [-6.137, -0.761, 11.348], [-6.138, -6.852, 11.337], [-2.059, -5.328, 11.595], [-2.057, -2.284, 11.597], [-2.057, -8.371, 11.598], [-3.815, -3.806, 11.852], [-3.814, -0.763, 11.854], [-3.814, -6.852, 11.854], [-0.72, -3.809, 12.751], [-0.7, -0.761, 12.725], [-0.72, -6.847, 12.753], [-5.928, -5.331, 13.064], [-5.919, -2.285, 13.097], [-5.918, -8.371, 13.101], [-2.793, -5.326, 14.169], [-2.775, -2.254, 14.114], [-2.774, -8.403, 14.105], [-4.524, -3.798, 14.24], [-4.546, -0.76, 14.298], [-4.521, -6.857, 14.253], [-0.52, -5.328, 14.539], [-0.466, -2.294, 14.532], [-0.466, -8.36, 14.543], [-1.256, -3.781, 15.031], [-1.207, -0.762, 14.899], [-1.261, -6.869, 15.035], [-4.838, -5.328, 15.04], [-4.812, -2.314, 15.146], [-4.812, -8.345, 15.15], [-6.554, -3.851, 15.309], [-6.571, -0.766, 15.368], [-6.548, -6.811, 15.333], [-3.99, -9.899, 16.486], [-5.392, -11.881, 17.232], [-4.201, -5.257, 17.023], [-5.328, -7.904, 17.255], [-6.845, -9.864, 17.665], [-8.033, -12.078, 17.142], [-6.595, -5.32, 17.393], [-8.108, -7.735, 17.098], [-1.653, -9.912, 16.942], [-2.901, -12.277, 16.744], [-1.395, -5.304, 16.678], [-2.952, -7.383, 16.64], [-3.015, -8.952, 18.854], [-4.109, -11.268, 19.138], [-2.892, -4.428, 19.002], [-4.21, -6.716, 19.12], [-5.406, -9.087, 19.322], [-6.732, -11.486, 19.279], [-5.359, -4.442, 19.213], [-6.764, -6.885, 19.177], [-8.205, -8.978, 19.271], [-1.678, -11.276, 19.122], [-8.036, -4.502, 19.157], [-1.732, -6.686, 19.009], [-1.679, -8.24, 21.197], [-2.946, -10.524, 21.197], [-1.679, -3.674, 21.197], [-2.946, -5.957, 21.197], [-4.213, -8.24, 21.197], [-5.48, -10.524, 21.197], [-4.213, -3.674, 21.197], [-5.48, -5.957, 21.197], [-6.748, -8.24, 21.197], [-8.015, -10.524, 21.197], [-6.748, -3.674, 21.197], [-8.015, -5.957, 21.197], [-4.213, -9.763, 23.253], [-5.48, -12.046, 23.253], [-4.213, -5.196, 23.253], [-5.48, -7.479, 23.253], [-6.748, -9.763, 23.253], [-8.015, -12.046, 23.253], [-6.748, -5.196, 23.253], [-8.015, -7.479, 23.253], [-1.679, -9.763, 23.253], [-2.946, -12.046, 23.253], [-1.679, -5.196, 23.253], [-2.946, -7.479, 23.253]]}, "structure_relaxed_by_DFT": {"cell_angstrom": [[-7.603, 0.0, 0.0], [0.0, -9.133, 0.0], [0.0, 0.0, 28.753]], "elements": ["Ti", "Ti", "Ti", "Ti", "Ti", "Ti", "Ti", "Ti", "Ti", "B", "B", "B", "B", "B", "B", "B", "B", "B", "B", "B", "B", "Ti", "Ti", "Ti", "Ti", "Ti", "Ti", "Ti", "Ti", "Ti", "Ti", "Ti", "Ti", "B", "B", "B", "B", "B", "B", "B", "B", "B", "B", "B", "B", "Ti", "Ti", "Ti", "Ti", "Ti", "Ti", "Ti", "Ti", "Ti", "Ti", "Ti", "Ti", "B", "B", "B", "B", "B", "B", "B", "B", "B", "B", "B", "B", "Ti", "Ti", "Ti", "Cu", "Cu", "Cu", "Cu", "Cu", "Cu", "Cu", "Cu", "Cu", "Cu", "Cu", "Cu", "Cu", "Cu", "Cu", "Cu", "Cu", "Cu", "Cu", "Cu", "Cu", "Cu", "Cu", "Cu", "Cu", "Cu", "Cu", "Cu", "Cu", "Cu", "Cu", "Cu", "Cu", "Cu", "Cu", "Cu", "Cu", "Cu", "Cu", "Cu", "Cu", "Cu", "Cu", "Cu", "Cu", "Cu", "Cu", "Cu"], "positions_angstrom": [[-2.769, -3.806, 5.5], [-2.769, -0.762, 5.5], [-2.769, -6.85, 5.5], [-0.435, -5.328, 5.898], [-0.435, -2.284, 5.898], [-0.435, -8.373, 5.898], [-4.921, -5.328, 6.732], [-4.921, -2.284, 6.732], [-4.921, -8.373, 6.732], [-6.701, -3.806, 7.024], [-6.701, -0.762, 7.024], [-6.701, -6.85, 7.024], [-2.59, -5.328, 7.208], [-2.59, -2.284, 7.208], [-2.59, -8.373, 7.208], [-3.426, -3.806, 7.711], [-3.426, -0.762, 7.711], [-3.426, -6.85, 7.711], [-6.94, -5.328, 7.935], [-6.94, -2.284, 7.935], [-6.94, -8.373, 7.935], [-1.108, -3.806, 8.189], [-1.108, -0.762, 8.189], [-1.108, -6.85, 8.189], [-5.55, -3.806, 9.075], [-5.55, -0.761, 9.075], [-5.55, -6.85, 9.075], [-3.172, -5.328, 9.488], [-3.172, -2.284, 9.488], [-3.172, -8.372, 9.488], [-0.033, -5.327, 10.375], [-0.033, -2.283, 10.375], [-0.033, -8.372, 10.375], [-1.803, -3.806, 10.652], [-1.805, -0.76, 10.645], [-1.804, -6.848, 10.652], [-5.3, -5.327, 10.832], [-5.305, -2.282, 10.838], [-5.306, -8.371, 10.839], [-6.139, -3.801, 11.33], [-6.139, -0.759, 11.34], [-6.138, -6.852, 11.331], [-2.056, -5.326, 11.596], [-2.052, -2.283, 11.596], [-2.052, -8.369, 11.596], [-3.809, -3.801, 11.853], [-3.813, -0.76, 11.848], [-3.809, -6.852, 11.855], [-0.705, -3.808, 12.745], [-0.679, -0.758, 12.712], [-0.704, -6.843, 12.747], [-5.926, -5.328, 13.068], [-5.903, -2.284, 13.106], [-5.902, -8.363, 13.111], [-2.766, -5.322, 14.141], [-2.749, -2.25, 14.06], [-2.749, -8.403, 14.052], [-4.499, -3.795, 14.219], [-4.528, -0.757, 14.266], [-4.497, -6.855, 14.232], [-0.476, -5.325, 14.521], [-0.422, -2.29, 14.516], [-0.425, -8.354, 14.533], [-1.224, -3.777, 15.025], [-1.179, -0.758, 14.887], [-1.232, -6.864, 15.024], [-4.805, -5.324, 15.014], [-4.767, -2.308, 15.139], [-4.769, -8.343, 15.143], [-6.514, -3.848, 15.318], [-6.539, -0.76, 15.366], [-6.511, -6.802, 15.352], [-3.901, -9.896, 16.393], [-5.39, -11.8, 17.201], [-4.275, -5.25, 17.004], [-5.31, -7.982, 17.224], [-6.896, -9.866, 17.648], [-8.051, -12.097, 17.108], [-6.636, -5.3, 17.391], [-8.166, -7.765, 17.024], [-1.642, -9.957, 16.912], [-2.93, -12.335, 16.611], [-1.392, -5.307, 16.656], [-2.995, -7.316, 16.512], [-3.036, -8.938, 18.775], [-4.1, -11.264, 19.097], [-2.9, -4.417, 18.948], [-4.224, -6.714, 19.07], [-5.423, -9.103, 19.285], [-6.73, -11.491, 19.232], [-5.362, -4.433, 19.168], [-6.776, -6.911, 19.112], [-8.231, -8.963, 19.228], [-1.678, -11.273, 19.083], [-8.05, -4.502, 19.136], [-1.747, -6.681, 18.957], [-1.681, -8.242, 21.14], [-2.948, -10.526, 21.14], [-1.681, -3.676, 21.14], [-2.948, -5.959, 21.14], [-4.215, -8.242, 21.14], [-5.482, -10.526, 21.14], [-4.215, -3.676, 21.14], [-5.482, -5.959, 21.14], [-6.749, -8.242, 21.14], [-8.016, -10.526, 21.14], [-6.749, -3.676, 21.14], [-8.016, -5.959, 21.14], [-4.215, -9.764, 23.195], [-5.482, -12.048, 23.195], [-4.215, -5.198, 23.195], [-5.482, -7.481, 23.195], [-6.749, -9.764, 23.195], [-8.016, -12.048, 23.195], [-6.749, -5.198, 23.195], [-8.016, -7.481, 23.195], [-1.681, -9.764, 23.195], [-2.948, -12.048, 23.195], [-1.681, -5.198, 23.195], [-2.948, -7.481, 23.195]]}, "run_times": ["search of a film's placings with PET-MAD (120 atoms): 79 s on 16 vCPUs (AMD EPYC).", "r²SCAN+rVV10 relaxation of a slab, 5 runs (48 to 120 atoms): 74 to 1,320 s each on 16 vCPUs (Intel Xeon)."]}